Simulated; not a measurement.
{"formula": "AgCd2InSe4", "space_group": "I-42m", "property": "Raman spectrum", "method": {"name": "harmonic modes at Γ, from force constants by displacements in r²SCAN+rVV10, and Born charges and Raman tensors by perturbation theory in r²SCAN, with Placzek's formula for a powder's areas at 532 nm and 300 K, off resonance", "program": "The DFT code, with our own scripts for the modes, their symmetries and their areas", "known_error": "In our tests on 40 insulators, half of 110 measured Raman lines were met within 1.4%, and nine in ten within 7%."}, "notes": ["Strongest means of largest area. Widths aren't calculated, and a narrow line may stand taller.", "Only a few kinds of bond are examined in naming a mode's motion, so it may also stretch others.", "Stability away from Γ wasn't calculated.", "The remaining notes are on the crystal's structure and ground state.", "r²SCAN+rVV10 puts Cu's and Ag's filled d levels too high, so such a compound's gap is typically 0.6 to 1.1 eV too narrow, and can close."], "caution": "Some of these results are doubtful; see the notes after them.", "structure": {"cell": {"a": 6.115, "c": 11.978}, "sites": [["Ag", "2a", 0, 0, 0], ["Cd", "4d", 0, 0.5, 0.25], ["In", "2b", 0, 0, 0.5], ["Se", "8i", 0.2468, 0.2468, 0.3769]], "relaxed_in": "r²SCAN+rVV10", "starting_structure": "a calculated one from the Alexandria database"}, "values": {"lines_allowed_by_symmetry": 14, "strongest_line_cm-1": null, "strongest_line_percent_of_area": null, "strongest_line_efficiency_1e-9_per_cm_per_sr": null, "total_efficiency_1e-9_per_cm_per_sr": null, "lines": [{"frequency_cm-1": 30, "symmetry": "E", "area_percent_of_strongest": null, "kinetic_energy_and_motion": "Ag 38%, Cd 32%, Se 28%"}, {"frequency_cm-1": 47, "symmetry": "B2", "area_percent_of_strongest": null, "kinetic_energy_and_motion": "Ag 56%, In 24%, Se 19%"}, {"frequency_cm-1": 48, "symmetry": "B1", "area_percent_of_strongest": null, "kinetic_energy_and_motion": "Cd 77%, Se 23%"}, {"frequency_cm-1": 60, "symmetry": "E", "area_percent_of_strongest": null, "kinetic_energy_and_motion": "Cd 40%, In 30%, Se 27%"}, {"frequency_cm-1": 119, "symmetry": "E", "area_percent_of_strongest": null, "kinetic_energy_and_motion": "Cd 40%, Ag 37%; stretches Ag–Se"}, {"frequency_cm-1": 132, "symmetry": "B2", "area_percent_of_strongest": null, "kinetic_energy_and_motion": "In 28%, Cd 27%, Ag 25%"}, {"frequency_cm-1": 157, "symmetry": "A1", "area_percent_of_strongest": null, "kinetic_energy_and_motion": "Se 100%; stretches Ag–Se"}, {"frequency_cm-1": 158, "symmetry": "B2", "area_percent_of_strongest": null, "kinetic_energy_and_motion": "Se 53%, Cd 43%"}, {"frequency_cm-1": 170, "symmetry": "E", "area_percent_of_strongest": null, "kinetic_energy_and_motion": "Se 59%, Cd 27%"}, {"frequency_cm-1": 179, "symmetry": "E", "area_percent_of_strongest": null, "kinetic_energy_and_motion": "Se 67%, Cd 29%"}, {"frequency_cm-1": 187, "symmetry": "A1", "area_percent_of_strongest": null, "kinetic_energy_and_motion": "Se 100%; stretches In–Se"}, {"frequency_cm-1": 195, "symmetry": "B1", "area_percent_of_strongest": null, "kinetic_energy_and_motion": "Se 77%, Cd 23%"}, {"frequency_cm-1": 209, "symmetry": "E", "area_percent_of_strongest": null, "kinetic_energy_and_motion": "Se 65%, In 34%; stretches In–Se"}, {"frequency_cm-1": 209, "symmetry": "B2", "area_percent_of_strongest": null, "kinetic_energy_and_motion": "Se 66%, In 33%; stretches In–Se"}], "optical_modes_by_where_symmetry_allows_them": {"Raman": "2A1 + 2B1", "Raman and infrared": "4B2 + 6E", "neither Raman nor infrared": "A2"}, "mean_electronic_permittivity": 7.33}, "ground_state": {"method": "r²SCAN+rVV10", "program": "dft", "energy_above_hull_meV_per_atom": 1, "magnetic_order": "none"}, "notes_on_the_results": {"notes": ["In r²SCAN+rVV10 the least direct gap is only 0.64 eV, under our limit of 0.7 eV, below which a response of third order depends strongly on the gap, and may not be converged. So the lines' areas are unsettled, and nothing that rests on them counts as a value.", "Its lines under 50 cm⁻¹ aren't counted among the strongest, in the shares or in the efficiencies. They lie close to the laser's own line, and their areas go nearly as the inverse square of an unsure frequency. As calculated, and in percent of the strongest line above 50 cm⁻¹, those areas are 3 at 30, 10 at 47 and 1 at 48 cm⁻¹.", "By the unsettled areas, the line of largest area above 50 cm⁻¹, at 157 cm⁻¹ and of symmetry A1, has an efficiency of 4581 × 10⁻⁹ per cm and steradian, and 50% of the area of all the transverse lines above 50 cm⁻¹. Together, they have 9246 × 10⁻⁹ per cm and steradian.", "In the vibration at 157 cm⁻¹, with the largest move of an atom taken as 0.1 Å, the first-order changes of length include +0.03 Å for In–Se (2.59 Å long), −0.10 Å for Ag–Se (2.64 Å long) and +0.04 Å for Cd–Se (2.64 Å long).", "With a least direct gap of only 0.64 eV in r²SCAN+rVV10, the Raman strengths are rough, and in our test a gap of 1.2 eV gave ZnO the wrong strongest line. They grow fast as a gap narrows, so any error in the gap shows in them, and a laser of 2.33 eV that is near the real gap, or above it, gives other strengths, by resonance.", "Polar modes are given at their transverse frequencies, with only the Raman area that is scattered within about 15 cm⁻¹ of those. Their longitudinal and oblique waves scatter at other frequencies, up to 224 cm⁻¹, and are left out of the lines, the total and the shares."]}, "run_times": {"this_property": ["r²SCAN+rVV10 finite-difference Γ-point phonons with their ground state (8 atoms, 200 k-points): 99 s on 16 vCPUs (AMD EPYC).", "r²SCAN DFPT permittivity and Born charges with their ground state (8 atoms, 200 k-points, further k-points of its own for the field's response): 26 s on 16 vCPUs (AMD EPYC).", "r²SCAN DFPT Raman tensors and χ⁽²⁾ with their ground state (8 atoms, 4×4×4 k-mesh, 7×7×7 k-mesh for the density and further k-points of its own for the field's response): 12 min on 16 vCPUs (AMD EPYC).", "Together these used 3.7 vCPU-hours."]}}